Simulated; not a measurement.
{"formula": "Ca2Pd3Ge", "space_group": "R-3m", "property": "phonon spectrum", "method": {"name": "harmonic phonons by finite displacements in r²SCAN", "program": "The DFT code for the forces and phonopy 4.13 for the interpolation, with our own scripts for the force constants and sums", "known_error": "In our tests on crystals that r²SCAN makes metals without moments, the entropy at 298 K was typically 2% from the measured one and at worst 13% too low (13 crystals), the highest optical frequency at Γ, without any longitudinal shift, typically 4% and at worst 14% (14), and the zone's boundary wasn't tested."}, "notes": ["The force constants are from frozen waves at 6 distinct wavevectors, on a superlattice that is at least 11 Å across.", "The electrons are smeared by 0.15 eV, which weakens any anomaly that comes from the Fermi surface.", "The sums over the modes are given whether or not the crystal survives to each temperature, and leave out anharmonicity, thermal expansion and the electrons' part.", "The k-points can move a metal's low modes far: in our tests a denser mesh raised one by half in one metal, and made a large imaginary one real in another.", "An instability that the Fermi surface causes between the calculated wavevectors could be missed, as could a weak one to a uniform strain.", "The Debye temperature is that of a Debye spectrum with the same mean frequency, and can lie far from the usual one, which rests on the sound waves.", "The dispersion's lines are in the reciprocal axes of the conventional cell, and run from Γ up to the wave that doubles the primitive cell. A point with * is interpolated, which is least sure for the lowest branches, and can make a real mode imaginary.", "Wavevectors q are in the reciprocal axes of the conventional cell."], "values": {"has_imaginary_modes": false, "highest_frequency_cm-1": 238, "optical_frequencies_at_gamma_cm-1": [77, 103, 103, 114, 114, 118, 141, 141, 176, 178, 178, 198, 198, 220, 238], "frequencies_at_zone_boundary_cm-1": {"q = (1/2, 0, 1/2)": [58, 69, 72, 93, 100, 110, 117, 126, 130, 132, 146, 156, 157, 167, 207, 208, 220, 226], "q = (0, 1/2, 1)": [67, 86, 94, 95, 97, 111, 115, 118, 125, 130, 143, 154, 166, 176, 195, 209, 213, 228], "q = (0, 0, 3/2)": [68, 68, 81, 88, 88, 94, 106, 106, 146, 154, 154, 156, 156, 189, 196, 196, 217, 238]}, "dispersion_cm-1": {"(ζ, 0, 0)": {"ζ = 0": [0, 0, 0, 77, 103, 103, 114, 114, 118, 141, 141, 176, 178, 178, 198, 198, 220, 238], "ζ = 3/8*": [47, 55, 89, 96, 101, 104, 117, 122, 128, 129, 142, 157, 162, 174, 196, 208, 225, 226], "ζ = 3/4*": [59, 76, 83, 90, 100, 100, 110, 114, 132, 141, 151, 153, 166, 176, 198, 201, 222, 233], "ζ = 9/8*": [58, 58, 81, 96, 97, 102, 104, 106, 142, 146, 148, 159, 168, 176, 194, 201, 224, 235], "ζ = 3/2": [67, 86, 94, 95, 97, 111, 115, 118, 125, 130, 143, 154, 166, 176, 195, 209, 213, 228]}, "(ζ, ζ, 0)": {"ζ = 0": [0, 0, 0, 77, 103, 103, 114, 114, 118, 141, 141, 176, 178, 178, 198, 198, 220, 238], "ζ = 1/6*": [35, 52, 76, 92, 99, 101, 115, 121, 126, 131, 147, 158, 169, 170, 199, 206, 223, 230], "ζ = 1/4*": [52, 73, 82, 96, 99, 112, 115, 117, 126, 128, 149, 149, 164, 178, 194, 207, 223, 226], "ζ = 1/3*": [69, 82, 88, 95, 96, 108, 111, 116, 126, 131, 147, 158, 158, 187, 188, 208, 215, 228], "ζ = 1/2": [67, 86, 94, 95, 97, 111, 115, 118, 125, 130, 143, 154, 166, 176, 195, 209, 213, 228]}, "(0, 0, ζ)": {"ζ = 0": [0, 0, 0, 77, 103, 103, 114, 114, 118, 141, 141, 176, 178, 178, 198, 198, 220, 238], "ζ = 3/8*": [20, 20, 51, 78, 103, 103, 111, 111, 131, 142, 142, 169, 177, 177, 198, 198, 223, 238], "ζ = 3/4": [40, 40, 80, 88, 102, 102, 106, 106, 145, 145, 147, 162, 172, 172, 197, 197, 226, 236], "ζ = 9/8*": [58, 58, 81, 94, 94, 98, 105, 105, 144, 148, 148, 164, 164, 179, 196, 196, 223, 237], "ζ = 3/2": [68, 68, 81, 88, 88, 94, 106, 106, 146, 154, 154, 156, 156, 189, 196, 196, 217, 238]}}, "density_of_states": {"bin_width_cm-1": 20, "percent_of_modes": [0, 1, 3, 7, 16, 15, 12, 13, 9, 8, 9, 8]}, "mean_frequency_cm-1": 139, "mean_frequency_by_element_cm-1": {"Ca": 164, "Pd": 119, "Ge": 146}, "debye_temperature_of_the_mean_frequency_K": 266, "widest_gap_cm-1": 0, "zero_point_energy_meV_per_atom": 25.8, "vibrational_free_energy_meV_per_atom": {"50 K": 25, "100 K": 21, "200 K": -2, "298 K": -35, "600 K": -182, "1000 K": -436}, "vibrational_entropy_J_per_K_mol_atoms": {"50 K": 4.2, "100 K": 13.6, "200 K": 28.0, "298 K": 37.4, "600 K": 54.4, "1000 K": 67.1}, "isochoric_heat_capacity_J_per_K_mol_atoms": {"50 K": 9.0, "100 K": 17.9, "200 K": 22.8, "298 K": 23.9, "600 K": 24.7, "1000 K": 24.8}, "isochoric_specific_heat_at_298_K_J_per_g_K": 0.304, "mean_on_site_force_constant_N_per_m": {"Ca": 69, "Pd": 102, "Ge": 99}, "rms_displacement_along_one_axis_at_298_K_Å": {"Ca": 0.104, "Pd": 0.09, "Ge": 0.088}, "rms_displacement_along_one_axis_at_0_K_Å": {"Ca": 0.054, "Pd": 0.04, "Ge": 0.043}, "rms_displacement_by_axis_at_298_K_Å": {"Ca": {"c": 0.101, "perpendicular to c": 0.105}, "Pd": {"c": 0.096, "perpendicular to c": 0.088}, "Ge": {"c": 0.082, "perpendicular to c": 0.091}}}, "structure": {"cell": {"a": 5.614, "c": 12.318}, "sites": [["Ca", "6c", 0, 0, 0.3716], ["Pd", "9d", 0.5, 0, 0.5], ["Ge", "3a", 0, 0, 0]], "relaxed_in": "r²SCAN", "starting_structure": "a calculated one from the Materials Project"}, "ground_state": {"method": "r²SCAN", "program": "dft", "energy_above_hull_meV_per_atom": 0, "magnetic_order": "none"}, "notes_on_the_results": {"notes": ["The zone's boundary is listed only where a wave doubles the cell. The softest mode there has 89% of its kinetic energy on Pd, and moves the atoms mostly perpendicular to c. Pd moves furthest.", "The spectrum has no gap wider than 6 cm⁻¹."]}, "run_times": {"this_property": ["r²SCAN single point (6 atoms, 784 k-points): 13 s on 4 vCPUs (AMD EPYC).", "r²SCAN single point, 33 runs: from 14 s (6 atoms, 784 k-points) to 92 s (24 atoms, 196 k-points) on 16 vCPUs, summing to 23 min.", "phonopy, phonon spectrum and thermal properties from given force constants (6 atoms): 2 s on 4 vCPUs (AMD EPYC).", "phonopy, phonon density of states from given force constants (6 atoms): 2 s on 4 vCPUs (AMD EPYC).", "phonopy, phonon dispersion from given force constants (6 atoms): 2 s on 4 vCPUs (AMD EPYC).", "Together these used 6.2 vCPU-hours."]}}